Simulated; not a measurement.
{"formula": "CsBiMgTe3", "space_group": "P2_1/m", "property": "electric field gradients and quadrupole couplings", "method": {"name": "r²SCAN+rVV10", "program": "dft", "known_error": "In our tests on 74 crystals, 83 quadrupole couplings of various elements lay typically 10% from the measured ones, and within 25% four times in five, though small ones can be far off."}, "notes": ["The gradients are for atoms at rest. Vzz is the tensor's principal value of largest size. A coupling is the size of eQVzz/h, for the isotope's tabulated quadrupole moment Q (Stone, IAEA, INDC(NDS)-0833, 2021, and for Bi arXiv:2503.19488). A site's number counts its element's sites in the structure's order. The gradients are calculated with harder PAW data than usual, which can change the gradients at elements other than Bi by about a tenth.", "Spin–orbit coupling is left out, which can move the gradients at and beside Bi and Te. In our tests it moved some heavy elements' by next to nothing, and Bi's in Bi₂Se₃ by over half.", "The remaining notes are on the crystal's structure and ground state.", "Without spin–orbit coupling, the gap in r²SCAN+rVV10 of a compound of Pb, Bi or Po can be far wider than the real one, as it is in PbTe and Bi₂Te₃.", "With spin–orbit coupling a gap in r²SCAN+rVV10 is usually too narrow, so it needn't be nearer the real one than the gap without."], "caution": "Some of these results are doubtful; see the notes after them.", "structure": {"cell": {"a": 10.203, "b": 4.57, "c": 10.89, "beta": 109.55}, "sites": [["Cs", "2e", 0.214, 0.25, 0.2498], ["Bi", "2e", 0.6702, 0.25, 0.1234], ["Mg", "2e", 0.0856, 0.25, 0.6136], ["Te", "2e", 0.1171, 0.25, 0.877], ["Te", "2e", 0.5282, 0.25, 0.8373], ["Te", "2e", 0.7981, 0.25, 0.4602]], "relaxed_in": "r²SCAN+rVV10", "starting_structure": "a calculated one from the Alexandria database"}, "values": {"sites": {"Cs": {"Vzz_1e21_V_per_m2": -3.26, "asymmetry": 0.73, "isotope": "133Cs", "quadrupole_coupling_size_MHz": 0.27, "highest_NQR_line_MHz": 0.055}, "Bi": {"Vzz_1e21_V_per_m2": -9.18, "asymmetry": 0.01, "Vzz_axis": "towards a neighbouring Te", "isotope": "209Bi", "quadrupole_coupling_size_MHz": 93.7, "highest_NQR_line_MHz": 15.6}, "Mg": {"Vzz_1e21_V_per_m2": -0.48, "asymmetry": 0.94, "isotope": "25Mg", "quadrupole_coupling_size_MHz": 2.31, "highest_NQR_line_MHz": 0.617}, "Te1": {"Vzz_1e21_V_per_m2": -15.4, "asymmetry": 0.57}, "Te2": {"Vzz_1e21_V_per_m2": 19.2, "asymmetry": 0.26}, "Te3": {"Vzz_1e21_V_per_m2": 4.03, "asymmetry": 0.88}}}, "ground_state": {"method": "r²SCAN+rVV10", "program": "dft", "energy_above_hull_meV_per_atom": 13, "magnetic_order": "none"}, "notes_on_the_results": {"notes": ["By Löwdin's projections, Bi's p orbital along the axis of Vzz holds 0.85 electrons, and the two across it 0.84 each on average. These counts move charge from anions to cations, so they compare only between sites with like neighbours, and to about 0.03 electron. In our tests an imbalance of under 0.2 electron followed the gradient poorly.", "Where the asymmetry is near 1, Vzz's sign and axis say little."]}, "run_times": {"this_property": ["r²SCAN+rVV10 single point with electric field gradients (12 atoms, 80 k-points, 800 eV cutoff): 33 s on 16 vCPUs (Intel Xeon).", "r²SCAN+rVV10 single point (12 atoms, 80 k-points): 14 s on 16 vCPUs (AMD EPYC).", "Together these used 13 vCPU-minutes."]}}